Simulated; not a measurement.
{"formula": "InGaSn6", "space_group": "P4/mmm", "property": "Mössbauer parameters", "of": {"nucleus": "119Sn"}, "method": {"name": "r²SCAN", "program": "dft", "known_error": "In our tests its isomer shifts missed 27 measured ones by 0.12 mm/s on average, and its splittings were typically a quarter off, and too large for tin(II)."}, "notes": ["The parameters are for atoms at rest. Velocities are for the γ ray of 23.87 keV. The splitting has the sign of eQVzz, for the excited level's tabulated quadrupole moment Q of −132 mb (Stone, IAEA, INDC(NDS)-0833, 2021). A site's number counts its element's sites in the structure's order.", "The isomer shift is against CaSnO₃ or SnO₂, from the density at the nucleus by a straight line that is fitted to the measured shifts of 27 sites. How well it ranks similar crystals hasn't been tested.", "Spin–orbit coupling is left out, which can move the gradients at and beside In and Sn. In our tests it moved some heavy elements' by next to nothing, and Bi's in Bi₂Se₃ by over half.", "The remaining notes are on the crystal's structure and ground state.", "r²SCAN puts grey tin, the reference for Sn, about 0.1 eV per atom too far below white tin, the metal (against the real difference in Mehl et al., arXiv:2010.07168). So a metal's formation energy can be about 0.1 eV too high for each Sn atom, as our fit to measured intermetallics also finds, with a wide scatter. That changes its energy above the hull only where elemental Sn is a competing phase."], "values": {"sites": {"Sn1": {"isomer_shift_mm_per_s": 2.87, "quadrupole_splitting_mm_per_s": 0.19, "Vzz_1e21_V_per_m2": -2.3, "asymmetry": 0, "Vzz_axis": "along c"}, "Sn2": {"isomer_shift_mm_per_s": 2.79, "quadrupole_splitting_mm_per_s": 0.27, "Vzz_1e21_V_per_m2": -3.23, "asymmetry": 0, "Vzz_axis": "along c"}, "Sn3": {"isomer_shift_mm_per_s": 2.89, "quadrupole_splitting_mm_per_s": 0.29, "Vzz_1e21_V_per_m2": -3.43, "asymmetry": 0.31, "Vzz_axis": "along c"}}, "mean_isomer_shift_mm_per_s": 2.87}, "structure": {"cell": {"a": 5, "c": 8.36}, "sites": [["In", "1a", 0, 0, 0], ["Ga", "1b", 0, 0, 0.5], ["Sn", "1c", 0.5, 0.5, 0], ["Sn", "1d", 0.5, 0.5, 0.5], ["Sn", "4i", 0, 0.5, 0.2584]], "relaxed_in": "r²SCAN", "starting_structure": "a calculated one from the Alexandria database"}, "ground_state": {"method": "r²SCAN", "program": "dft", "energy_above_hull_meV_per_atom": 211, "magnetic_order": "none"}, "notes_on_the_results": {"notes": ["At Sn2, a coarser mesh of k-points changes the quadrupole splitting by 0.03 mm/s.", "By Löwdin's projections, Sn1's valence shell holds 1.67 s and 2.27 p electrons, of which the p orbital along the axis of Vzz holds 0.76 electrons, and the two across it 0.75 each on average; Sn2's valence shell holds 1.63 s and 2.28 p electrons, of which the p orbital along the axis of Vzz holds 0.79 electrons, and the two across it 0.75 each on average; Sn3's valence shell holds 1.64 s and 2.25 p electrons, of which the p orbital along the axis of Vzz holds 0.77 electrons, and the two across it 0.74 each on average. These counts move charge from anions to cations, so they compare only between sites with like neighbours, and to about 0.03 electron. In our tests an imbalance of under 0.2 electron followed the gradient poorly. In a few test crystals an s electron was worth about +3.6 mm/s of shift, and a p electron −0.4."]}, "run_times": {"this_property": ["r²SCAN single point with electric field gradients (8 atoms, 1,960 k-points): 12 s on 16 vCPUs (AMD EPYC).", "r²SCAN single point with electric field gradients (8 atoms, 968 k-points): 18 s on 4 vCPUs (AMD EPYC).", "r²SCAN single point (8 atoms, 392 k-points): 16 s on 4 vCPUs (AMD EPYC).", "Together these used 5.5 vCPU-minutes."]}}